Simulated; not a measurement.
{"formula": "SrGaO(BO3)", "space_group": "Pccn", "property": "Bader charges", "method": {"name": "r²SCAN, with Bader's analysis of the density", "program": "our DFT code", "known_error": "In our tests on over 100 crystals, our DFT code's and VASP's mean charges of an element differed by 0.01 e in the median, and by about 0.3 e at most, in perchlorates, where our DFT code's match a calculation with all the electrons."}, "notes": ["Sites are numbered by element in the order of the structure's list, and are given only where an element's atoms differ by 0.05 e or more.", "A Bader charge is not an oxidation state: in a salt it's usually smaller, and in an alloy it also counts how the atoms share the space.", "Our own script averages the atoms' charges, and gives any maximum of the density on a bond between two like atoms of a non-metal or metalloid to those atoms.", "The remaining notes are on the crystal's structure and ground state.", "The gap in r²SCAN is typically 20 to 30% too narrow, by our tests."], "values": {"mean_charges_e": {"Sr": 1.67, "Ga": 1.93, "B": 2.41, "O": -1.5}, "charges_of_unlike_sites_e": {"O1": -1.52, "O2": -1.53, "O3": -1.61, "O4": -1.35}, "mean_basin_volumes_Å3": {"Sr": 17.2, "Ga": 8.8, "B": 1.7, "O": 17.2}}, "structure": {"cell": {"a": 8.943, "b": 15.324, "c": 5.809}, "sites": [["Sr", "8e", 0.1171, 0.1489, 0.1121], ["Ga", "8e", 0.2387, 0.5512, 0.1292], ["B", "8e", 0.019, 0.6437, 0.8671], ["O", "8e", 0.0708, 0.6177, 0.0818], ["O", "8e", 0.0969, 0.6236, 0.6676], ["O", "8e", 0.1113, 0.1893, 0.6484], ["O", "8e", 0.2259, 0.0196, 0.8812]], "relaxed_in": "r²SCAN", "starting_structure": "a measured one from the Crystallography Open Database"}, "ground_state": {"method": "r²SCAN", "program": "our DFT code", "energy_above_hull_meV_per_atom": 0, "magnetic_order": "none"}, "notes_on_the_results": {"notes": ["The basins leave out 3% of the cell, where the density is under 0.001 electrons per bohr³."]}, "run_times": {"this_property": ["Our DFT code, r²SCAN single point with Bader charges (56 atoms, 60 k-points): 57 s on 16 vCPUs (AMD EPYC)."]}}